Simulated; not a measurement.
{"material": "R-3m Bi₃Se₄(0001) on Cmcm TaB(001)", "family": "joints between two conductors", "design": {"substrate": "TaB", "film": "Bi3Se4", "fit": 1}, "method": "One abrupt interface between two stoichiometric slabs in vacuum, at 0 K, with the film strained to the substrate. Indices are on the axes of each space group's standard setting. Each crystal was relaxed beforehand in r²SCAN+rVV10 in VASP. The learned potential PET-MAD ranked its faces and endings, and with D3 chose the arrangement, and but for magnetic metals and some other magnets set the film's thinning and inner displacements and each slab's far face, which DFT holds as they are. r²SCAN+rVV10 in our DFT code (PAW, 480 eV, dipole correction) relaxed up to 6 Å on each side of the interface, and the same atoms of each slab alone, for up to three pairs of endings. The values are those of the pair with the highest work of separation less the cost of its two cuts, which is the potential's less what the bare slabs gain in DFT.", "check_against_measurements": {"summary": "The works were compared with published values for 30 pairs. The 6 pairs of solid elements, whose values rest on estimated surface energies, were 0.27 J/m² off (root mean square), but the 24 of a metal on a carbide, nitride or boride, mostly measured as liquid drops and then raised by 28% (the median by which the solid metals' calculated surface energies exceed their liquids' measured surface tensions), were 1.3 J/m² too high on average, and their differences hardly beat predicting none (1.15 against 1.26 J/m²). The work functions of 41 faces, nearly all of elements, were 0.31 eV off, and 0.11 eV too low on average. Works between other compounds, and the distance, are unchecked. About a fifth of the library was added after this comparison: most of its magnets, ordered alloys and semimetals, every crystal of over 24 atoms, and those with Pr, Nd or a noble gas.", "properties": {"work of separation": {"bar": "missed, with an error in a change of 1.18 J/m², against a bar of 0.45 and 1.44 for predicting no change", "least_change_taken_as_resolved": "1.45 J/m²"}, "contact potential": {"bar": "missed, with an error in a change of 0.41 eV, against a bar of 0.30 and 0.82 for predicting no change", "least_change_taken_as_resolved": "0.45 eV"}}}, "warnings": ["Nothing tests how far the two crystals would react in time, or whether this interface could be grown. Other faces, endings or oxygen contents can give very different values."], "caution": "Some of these results are doubtful; see the notes after them.", "substrate": {"formula": "TaB", "space_group": "Cmcm", "lattice_lengths_A": [3.273, 8.664, 3.15], "face": "(001)", "cells_in_the_ending": 1, "outer_planes_before_relaxing": "TaB, TaB at 1.6 Å", "on_the_relaxed_bare_face": "each element's outermost atom lies at a depth of 0.0 Å for Ta and 0.0 Å for B", "bare_work_function_eV": 3.69}, "film": {"formula": "Bi3Se4", "space_group": "R-3m", "lattice_lengths_A": [4.327, 4.327, 37.874], "face": "(0001)", "cells_in_the_ending": 1, "outer_planes_before_relaxing": "Se, Bi at 1.4 Å", "on_the_relaxed_bare_face": "each element's outermost atom lies at a depth of 0.0 Å for Se and 1.4 Å for Bi", "note": "The lattice lengths are the unstrained crystal's, and the bare levels the strained film's.", "bare_work_function_eV": 4.66}, "fit": "8 cells of Bi₃Se₄(0001) on 9 of TaB(001), with [1-210] along [010], in 127.6 Å² and 200 atoms; the film is strained by +0.1% and −1.7% in the plane and +1.4% along its normal", "values": {"work_of_separation_J_per_m2": 2.01, "shortest_distance_across_A": 2.27, "contact_potential_eV": 0.97}, "standard_errors": {}, "definitions": {"work_of_separation_J_per_m2": "The energy to part the interface into two relaxed slabs, with the film still strained.", "shortest_distance_across_A": "The shortest distance between an atom of the substrate and one of the film.", "contact_potential_eV": "The film's work function less the substrate's, on the bare faces that join."}, "search": ["the learned potential PET-MAD, with D3's dispersion, relaxed 32 placings, and has a work of separation of 2.28 J/m² for this one", "TaB ends, before relaxing and in one cell of its face, in TaB, TaB at 1.6 Å", "Bi₃Se₄ ends, before relaxing and in one cell of its face, in Se, Bi at 1.4 Å"], "other_endings": [], "bonding": "shortest distance across 2.27 Å (Se–B, the film's atom first); contacts within 1.17 times their covalent radii and 0.7 Å of both atoms' shortest: Se–B 1.6 per nm² at 2.27–2.31 Å, Bi–B 0.8 per nm² at 2.44 Å, Se–Ta 14.1 per nm² at 2.58–3.31 Å, Bi–Ta 1.6 per nm² at 2.92–3.13 Å", "structure": {"cell_A": [[0.0, 8.664, 0.0], [-14.728, 4.332, 0.0], [0.0, 0.0, 38.4]], "symbols": "Ta B Ta B Ta B Ta B Ta B Ta B Ta B Ta B Ta B Ta B Ta B Ta B Ta B Ta B Ta B Ta B Ta B Ta B Ta B Ta B Ta B Ta B Ta B Ta B Ta B Ta B Ta B Ta B Ta B Ta B Ta B Ta B Ta B Ta B Ta B Ta B Ta B Ta B Ta B Ta B Ta B Ta B Ta B Ta B Ta B Ta B Ta B Ta B Ta B Ta B Ta B Ta B Ta B Ta B Ta B Ta B Ta B Ta B Ta B Ta B Ta B Ta B Ta B Ta B Ta B Ta B Ta B Ta B Ta B Ta B Ta B Ta B Se Bi Se Bi Se Bi Se Se Bi Se Bi Se Bi Se Se Bi Se Bi Se Bi Se Se Bi Se Bi Se Bi Se Se Bi Se Bi Se Bi Se Se Bi Se Bi Se Bi Se Se Bi Se Bi Se Bi Se Se Bi Se Bi Se Bi Se", "substrate_atoms": 144, "positions_from_the_learned_potential_A": [[-9.82, 9.86, 7.29], [-9.82, 3.91, 7.34], [-11.45, 11.73, 8.78], [-11.46, 9.21, 8.85], [-9.82, 9.92, 10.4], [-9.82, 3.81, 10.41], [-11.46, 11.73, 11.97], [-11.46, 9.19, 11.97], [-9.82, 9.92, 13.55], [-9.82, 3.81, 13.54], [-11.46, 11.74, 15.14], [-11.46, 9.17, 15.1], [-9.82, 9.93, 16.73], [-9.82, 3.79, 16.67], [-11.41, 11.75, 18.38], [-11.45, 9.13, 18.05], [-8.18, 5.53, 7.29], [-8.18, 8.24, 7.34], [-9.82, 7.4, 8.78], [-9.82, 4.88, 8.85], [-8.18, 5.59, 10.4], [-8.18, 8.14, 10.41], [-9.82, 7.4, 11.97], [-9.82, 4.85, 11.97], [-8.18, 5.59, 13.55], [-8.18, 8.14, 13.54], [-9.81, 7.41, 15.13], [-9.82, 4.86, 15.11], [-8.18, 5.61, 16.74], [-8.16, 8.12, 16.69], [-9.82, 7.46, 18.38], [-9.83, 4.82, 18.09], [-6.55, 9.86, 7.29], [-6.54, 3.91, 7.34], [-8.18, 3.07, 8.78], [-8.18, 9.21, 8.85], [-6.55, 9.92, 10.4], [-6.55, 3.81, 10.41], [-8.18, 3.07, 11.97], [-8.18, 9.19, 11.97], [-6.54, 9.92, 13.54], [-6.55, 3.82, 13.54], [-8.19, 3.08, 15.12], [-8.19, 9.18, 15.1], [-6.55, 9.93, 16.67], [-6.55, 3.8, 16.65], [-8.2, 3.14, 18.28], [-8.21, 9.17, 18.11], [-4.91, 5.53, 7.29], [-4.91, 8.24, 7.34], [-6.54, 7.4, 8.78], [-6.55, 4.88, 8.85], [-4.91, 5.59, 10.4], [-4.91, 8.14, 10.41], [-6.55, 7.4, 11.97], [-6.55, 4.85, 11.97], [-4.91, 5.59, 13.55], [-4.91, 8.14, 13.54], [-6.55, 7.4, 15.14], [-6.54, 4.86, 15.11], [-4.9, 5.6, 16.75], [-4.92, 8.11, 16.68], [-6.54, 7.45, 18.41], [-6.55, 4.77, 18.13], [-3.27, 1.2, 7.29], [-3.27, 3.91, 7.34], [-4.91, 3.07, 8.78], [-4.91, 9.21, 8.85], [-3.27, 1.26, 10.4], [-3.27, 3.81, 10.41], [-4.91, 3.07, 11.97], [-4.91, 9.19, 11.97], [-3.27, 1.26, 13.55], [-3.27, 3.81, 13.54], [-4.91, 3.08, 15.12], [-4.9, 9.18, 15.1], [-3.26, 1.26, 16.75], [-3.27, 3.78, 16.66], [-4.93, 3.11, 18.25], [-4.89, 9.17, 18.07], [-1.64, 5.53, 7.29], [-1.64, 8.24, 7.34], [-3.27, 7.4, 8.78], [-3.27, 4.88, 8.85], [-1.64, 5.59, 10.4], [-1.64, 8.14, 10.41], [-3.27, 7.4, 11.97], [-3.27, 4.85, 11.97], [-1.64, 5.59, 13.55], [-1.63, 8.14, 13.55], [-3.27, 7.4, 15.14], [-3.28, 4.85, 15.11], [-1.65, 5.59, 16.74], [-1.63, 8.1, 16.68], [-3.28, 7.48, 18.4], [-3.27, 4.75, 18.14], [-14.73, 5.53, 7.29], [-14.73, 8.24, 7.34], [-1.64, 3.07, 8.78], [-1.64, 0.55, 8.85], [-0.0, 1.26, 10.4], [-0.0, 3.81, 10.41], [-1.64, 3.07, 11.97], [-1.64, 0.52, 11.97], [-14.73, 5.58, 13.56], [-0.0, 3.81, 13.54], [-1.64, 3.07, 15.12], [-1.63, 0.52, 15.11], [-0.01, 1.26, 16.76], [-0.01, 3.77, 16.64], [-1.62, 3.14, 18.3], [-1.63, 9.11, 18.12], [-13.09, 9.86, 7.29], [-13.09, 3.91, 7.34], [-14.73, 11.73, 8.78], [-0.0, 4.88, 8.85], [-13.09, 9.92, 10.4], [-13.09, 12.48, 10.41], [-0.0, 7.4, 11.97], [0.0, 4.85, 11.97], [-13.09, 9.92, 13.55], [-13.09, 12.47, 13.56], [-14.72, 11.74, 15.14], [-0.01, 4.84, 15.1], [-13.09, 9.92, 16.7], [-13.08, 12.42, 16.76], [-0.01, 7.4, 18.37], [-0.0, 4.78, 18.06], [-11.45, 5.53, 7.29], [-11.45, 8.24, 7.34], [-13.09, 7.4, 8.78], [-13.09, 4.88, 8.85], [-11.46, 5.59, 10.4], [-11.46, 8.14, 10.41], [-13.09, 7.4, 11.97], [-13.09, 4.85, 11.97], [-11.46, 5.59, 13.56], [-11.46, 8.14, 13.54], [-13.09, 7.4, 15.13], [-13.09, 4.85, 15.14], [-11.46, 5.6, 16.75], [-11.45, 8.1, 16.66], [-13.09, 7.49, 18.34], [-13.09, 4.81, 18.2], [-11.37, 9.27, 31.11], [-10.15, 11.44, 29.69], [-8.95, 9.27, 27.69], [-7.75, 2.77, 26.03], [-10.19, 11.4, 24.45], [-8.78, 9.51, 22.01], [-9.66, 3.0, 20.42], [-0.33, 7.1, 31.11], [-13.83, 4.94, 29.69], [-12.64, 11.43, 27.69], [-11.43, 4.93, 26.03], [-13.85, 4.95, 24.54], [-13.05, 4.51, 20.64], [-11.51, 6.96, 20.34], [-4.01, 9.27, 31.11], [-2.79, 2.77, 29.69], [-1.59, 0.6, 27.69], [-0.38, 2.77, 26.03], [-2.84, 2.74, 24.45], [-1.55, 0.49, 22.18], [-0.59, 2.8, 20.63], [-7.69, 2.77, 31.11], [-6.47, 4.94, 29.69], [-5.27, 2.77, 27.69], [-4.07, 4.93, 26.03], [-6.52, 4.97, 24.51], [-4.68, 3.93, 21.03], [-4.88, 7.08, 20.42], [-11.37, 4.94, 31.11], [-10.15, 7.1, 29.69], [-8.95, 4.93, 27.69], [-7.75, 7.1, 26.03], [-10.25, 7.1, 24.43], [-7.71, 4.6, 21.83], [-8.21, 7.07, 20.44], [-0.33, 2.77, 31.11], [-13.83, 9.27, 29.69], [-12.64, 7.1, 27.69], [-11.43, 9.26, 26.03], [-13.96, 9.3, 24.55], [-11.68, 8.82, 22.28], [-12.99, 10.52, 20.2], [-4.01, 4.94, 31.11], [-2.79, 7.1, 29.69], [-1.59, 4.93, 27.69], [-0.38, 7.1, 26.03], [-2.83, 7.07, 24.41], [-1.9, 4.8, 22.15], [-1.63, 6.98, 20.38], [-7.69, 7.1, 31.11], [-6.47, 9.27, 29.69], [-5.27, 7.1, 27.69], [-4.07, 9.26, 26.03], [-6.52, 9.25, 24.55], [-4.5, 9.54, 21.91], [-6.62, 9.98, 19.46]], "relaxed_positions_A": [[-9.82, 9.86, 7.29], [-9.82, 3.91, 7.34], [-11.45, 11.73, 8.78], [-11.46, 9.21, 8.85], [-9.82, 9.92, 10.4], [-9.82, 3.81, 10.41], [-11.46, 11.73, 11.97], [-11.46, 9.19, 11.97], [-9.82, 9.93, 13.55], [-9.82, 3.82, 13.55], [-11.45, 11.75, 15.15], [-11.46, 9.18, 15.1], [-9.82, 9.93, 16.73], [-9.82, 3.78, 16.69], [-11.43, 11.74, 18.37], [-11.45, 9.16, 18.1], [-8.18, 5.53, 7.29], [-8.18, 8.24, 7.34], [-9.82, 7.4, 8.78], [-9.82, 4.88, 8.85], [-8.18, 5.59, 10.4], [-8.18, 8.14, 10.41], [-9.82, 7.4, 11.97], [-9.82, 4.85, 11.97], [-8.18, 5.59, 13.55], [-8.18, 8.15, 13.55], [-9.82, 7.41, 15.15], [-9.82, 4.86, 15.12], [-8.17, 5.61, 16.75], [-8.16, 8.11, 16.7], [-9.81, 7.47, 18.39], [-9.83, 4.83, 18.12], [-6.55, 9.86, 7.29], [-6.54, 3.91, 7.34], [-8.18, 3.07, 8.78], [-8.18, 9.21, 8.85], [-6.55, 9.92, 10.4], [-6.55, 3.81, 10.41], [-8.18, 3.07, 11.97], [-8.18, 9.19, 11.97], [-6.54, 9.93, 13.54], [-6.55, 3.82, 13.54], [-8.18, 3.08, 15.13], [-8.18, 9.18, 15.1], [-6.54, 9.93, 16.68], [-6.55, 3.81, 16.66], [-8.19, 3.15, 18.28], [-8.22, 9.16, 18.12], [-4.91, 5.53, 7.29], [-4.91, 8.24, 7.34], [-6.54, 7.4, 8.78], [-6.55, 4.88, 8.85], [-4.91, 5.59, 10.4], [-4.91, 8.14, 10.41], [-6.55, 7.4, 11.97], [-6.55, 4.85, 11.97], [-4.91, 5.59, 13.55], [-4.91, 8.15, 13.55], [-6.54, 7.41, 15.14], [-6.54, 4.87, 15.12], [-4.9, 5.61, 16.76], [-4.92, 8.11, 16.69], [-6.53, 7.46, 18.41], [-6.54, 4.79, 18.17], [-3.27, 1.2, 7.29], [-3.27, 3.91, 7.34], [-4.91, 3.07, 8.78], [-4.91, 9.21, 8.85], [-3.27, 1.26, 10.4], [-3.27, 3.81, 10.41], [-4.91, 3.07, 11.97], [-4.91, 9.19, 11.97], [-3.27, 1.26, 13.55], [-3.27, 3.82, 13.54], [-4.91, 3.09, 15.12], [-4.91, 9.19, 15.1], [-3.26, 1.28, 16.75], [-3.27, 3.78, 16.67], [-4.93, 3.15, 18.25], [-4.86, 9.17, 18.11], [-1.64, 5.53, 7.29], [-1.64, 8.24, 7.34], [-3.27, 7.4, 8.78], [-3.27, 4.88, 8.85], [-1.64, 5.59, 10.4], [-1.64, 8.14, 10.41], [-3.27, 7.4, 11.97], [-3.27, 4.85, 11.97], [-1.64, 5.59, 13.56], [-1.64, 8.15, 13.55], [-3.27, 7.41, 15.15], [-3.28, 4.86, 15.12], [-1.65, 5.6, 16.75], [-1.63, 8.12, 16.7], [-3.28, 7.5, 18.42], [-3.27, 4.75, 18.16], [-14.73, 5.53, 7.29], [-14.73, 8.24, 7.34], [-1.64, 3.07, 8.78], [-1.64, 0.55, 8.85], [-0.0, 1.26, 10.4], [-0.0, 3.81, 10.41], [-1.64, 3.07, 11.97], [-1.64, 0.52, 11.97], [-14.73, 5.59, 13.55], [0.0, 3.82, 13.55], [-1.64, 3.07, 15.14], [-1.63, 0.52, 15.12], [0.0, 1.27, 16.76], [-0.0, 3.78, 16.67], [-1.61, 3.15, 18.3], [-1.63, 9.15, 18.14], [-13.09, 9.86, 7.29], [-13.09, 3.91, 7.34], [-14.73, 11.73, 8.78], [-0.0, 4.88, 8.85], [-13.09, 9.92, 10.4], [-13.09, 12.48, 10.41], [0.0, 7.4, 11.97], [0.0, 4.85, 11.97], [-13.09, 9.92, 13.55], [-13.09, 12.48, 13.56], [-14.73, 11.74, 15.15], [-0.01, 4.85, 15.11], [-13.1, 9.92, 16.7], [-13.09, 12.42, 16.75], [-0.01, 7.4, 18.36], [0.01, 4.8, 18.12], [-11.45, 5.53, 7.29], [-11.45, 8.24, 7.34], [-13.09, 7.4, 8.78], [-13.09, 4.88, 8.85], [-11.46, 5.59, 10.4], [-11.46, 8.14, 10.41], [-13.09, 7.4, 11.97], [-13.09, 4.85, 11.97], [-11.46, 5.59, 13.56], [-11.45, 8.15, 13.55], [-13.09, 7.4, 15.14], [-13.09, 4.85, 15.15], [-11.46, 5.6, 16.76], [-11.45, 8.1, 16.68], [-13.08, 7.51, 18.33], [-13.09, 4.79, 18.22], [-11.4, 9.24, 31.17], [-10.17, 11.4, 29.75], [-8.98, 9.23, 27.75], [-7.77, 2.73, 26.09], [-10.21, 11.36, 24.5], [-8.79, 9.6, 22.06], [-9.65, 3.09, 20.41], [-0.35, 7.07, 31.17], [-13.86, 4.9, 29.75], [-12.66, 11.4, 27.75], [-11.45, 4.9, 26.09], [-13.87, 4.91, 24.57], [-13.05, 4.5, 20.64], [-11.53, 6.95, 20.36], [-4.03, 9.24, 31.17], [-2.81, 2.74, 29.75], [-1.61, 0.57, 27.75], [-0.41, 2.73, 26.09], [-2.83, 2.72, 24.48], [-1.55, 0.51, 22.22], [-0.62, 2.79, 20.7], [-7.71, 2.74, 31.17], [-6.49, 4.9, 29.75], [-5.3, 2.73, 27.75], [-4.09, 4.9, 26.09], [-6.52, 4.94, 24.56], [-4.65, 3.63, 21.12], [-4.88, 7.01, 20.41], [-11.4, 4.9, 31.17], [-10.17, 7.07, 29.75], [-8.98, 4.9, 27.75], [-7.77, 7.06, 26.09], [-10.26, 7.08, 24.49], [-7.56, 4.5, 21.88], [-8.22, 7.13, 20.45], [-0.35, 2.74, 31.17], [-13.86, 9.24, 29.75], [-12.66, 7.07, 27.75], [-11.45, 9.23, 26.09], [-13.98, 9.26, 24.57], [-11.73, 8.84, 22.3], [-12.96, 10.47, 20.21], [-4.03, 4.9, 31.17], [-2.81, 7.07, 29.75], [-1.61, 4.9, 27.75], [-0.41, 7.06, 26.09], [-2.84, 7.03, 24.48], [-1.97, 4.73, 22.19], [-1.59, 7.03, 20.41], [-7.71, 7.07, 31.17], [-6.49, 9.24, 29.75], [-5.3, 7.07, 27.75], [-4.09, 9.23, 26.09], [-6.57, 9.24, 24.6], [-4.57, 9.31, 22.11], [-6.57, 9.97, 19.44]], "largest_force_eV_per_A": 0.061}, "notes_on_the_results": {"warnings": ["The joined cell has rearranged, moving an atom of Se in Bi₃Se₄ by 3.0 Å, and another search could end elsewhere.", "The crystals have begun to react or mix, and the values include that. These atoms have lost at least half of their shortest bonds to their own crystal, and are bonded to the other: 1 Bi of Bi₃Se₄ (from Se to B) and 1 Bi of Bi₃Se₄ (from Se to Ta).", "In the joined cell, through much of the slab of Bi₃Se₄, some distances between neighbours have changed by about 0.6 Å beyond any strain, so it may no longer have the structure that is named."]}, "run_times": ["structure search with the learned potential PET-MAD and D3 (200 atoms): 572 s on 16 vCPUs (AMD EPYC).", "r²SCAN+rVV10 relaxation of a slab in our DFT code, 3 runs (56 to 200 atoms): 74 to 567 s each on 16 vCPUs (AMD EPYC).", "r²SCAN+rVV10 single point of a slab in our DFT code, 3 runs (56 to 200 atoms): 56 to 326 s each on 16 vCPUs (AMD EPYC)."]}